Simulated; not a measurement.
{"formula": "BaNi2(AsO4)2", "space_group": "R-3", "property": "electric field gradients and quadrupole couplings", "method": {"name": "r²SCAN+U (U = 2.4 eV on Ni)", "program": "our DFT code", "known_error": "In our tests on 74 crystals, none a known magnet or with a U, 83 quadrupole couplings lay typically 10% from the measured ones, but small ones can be far off, and in four salts with nearly degenerate d orbitals Fe's Mössbauer splittings were mostly 1.6 to 3 times too large."}, "notes": ["The gradients are for atoms at rest. Vzz is the tensor's principal value of largest size. A coupling is the size of eQVzz/h, for the isotope's tabulated quadrupole moment Q (Stone, IAEA, INDC(NDS)-0833, 2021). A site's number counts its element's sites in the structure's order.", "The gradient at Ni is less sure than the known error says. In our repeats of gradients over 0.3 × 10²¹ V/m² that passed our other checks, our DFT code's and VASP's sizes differed by over a quarter at 17 of 48 sites of Ni and 12 of 44 of Ir, against 4% of all others.", "The gradients are those of the magnetic state, whose order, uneven filling of the orbitals or slight distortion can give a site a gradient or an asymmetry that the structure's symmetry forbids. Where it makes a site's atoms differ, the largest is given. An NQR line leaves out the hyperfine field of that order, which would split it.", "The remaining notes are on the crystal's structure and ground state.", "In our tests on oxides of divalent Mn or Ni, the gap in r²SCAN with a U was mostly too narrow, by up to 1.8 eV.", "r²SCAN+U can choose the wrong magnetic order, or give one to a crystal that really has none."], "values": {"sites": {"Ba": {"Vzz_1e21_V_per_m2": 11.4, "asymmetry": 0.0, "isotope": "137Ba", "quadrupole_coupling_size_MHz": 64.8, "highest_NQR_line_MHz": 32.4}, "Ni": {"Vzz_1e21_V_per_m2": -0.137, "asymmetry": 0.02, "isotope": "61Ni", "quadrupole_coupling_size_MHz": 0.538, "highest_NQR_line_MHz": 0.269}, "As": {"Vzz_1e21_V_per_m2": -6.75, "asymmetry": 0.0, "Vzz_axis": "along c (towards a neighbouring O)", "isotope": "75As", "quadrupole_coupling_size_MHz": 50.7, "highest_NQR_line_MHz": 25.4}, "O1": {"Vzz_1e21_V_per_m2": 12.9, "asymmetry": 0.0, "isotope": "17O", "quadrupole_coupling_size_MHz": 7.96, "highest_NQR_line_MHz": 2.39}, "O2": {"Vzz_1e21_V_per_m2": 12.9, "asymmetry": 0.2, "isotope": "17O", "quadrupole_coupling_size_MHz": 7.99, "highest_NQR_line_MHz": 2.38}}}, "structure": {"cell": {"a": 4.961, "c": 23.681}, "sites": [["Ba", "3a", 0, 0, 0], ["Ni", "6c", 0, 0, 0.1688], ["As", "6c", 0, 0, 0.4268], ["O", "6c", 0, 0, 0.3566], ["O", "18f", 0.0099, 0.3341, 0.1157]], "relaxed_in": "r²SCAN+U (U = 2.4 eV on Ni)", "starting_structure": "a measured one from the Crystallography Open Database"}, "ground_state": {"method": "r²SCAN+U", "program": "our DFT code", "energy_above_hull_meV_per_atom": 0, "magnetic_order": "antiferromagnetic"}, "notes_on_the_results": {"notes": ["By Löwdin's projections, As's p orbital along the axis of Vzz holds 0.69 electrons, and the two across it 0.67 each on average. These counts move charge from anions to cations, so they compare only between sites with like neighbours, and to about 0.03 electron. So small an imbalance says little about the gradient."]}, "run_times": {"this_property": ["Our DFT code, r²SCAN+U single point with electric field gradients (26 atoms, 128 k-points, spin-polarised): 68 s on 16 vCPUs (Intel Xeon).", "Our DFT code, r²SCAN+U single point (26 atoms, 128 k-points, spin-polarised): 43 s on 16 vCPUs (AMD EPYC).", "Together these used 30 vCPU-minutes."]}}